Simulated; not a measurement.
{"title": "Diffusion of Ca through NbAl₃, by Al vacancies", "series": ["Ca in intermetallic compounds, on a host atom's site", "Guests in NbAl₃, on the Al site"], "method": "Plane-wave PAW DFT in our DFT code, in a neutral periodic cell of the ideal crystal, of fixed size, at 0 K, with no zero-point energy or spin–orbit coupling. The learned potential PET-OMat-S 1.0 proposed starting structures, and gives none of the values. r²SCAN relaxed them with quicker settings: a 2×2×2 k-mesh, a smearing of 0.2 eV, coarser grids, larger cores for a host's late metals, and plane waves that fade out around 390 eV. r²SCAN's energies are single points at those structures, on a 6×6×5 mesh (interpolated from a coarser one) with that cutoff at 390 eV and a search for lower electronic and magnetic states, and are extrapolated from a smearing of 0.1 eV to none. PBEsol, RPBE and optB86b-vdW gave single points on the coarse mesh, with spin only where r²SCAN has moments and with those structures stretched to each one's own lattice, and take r²SCAN's correction for the mesh.", "search": "The potential found 16 forms and tried 66 paths between them. r²SCAN then made 14 relaxations, screened the saddles that could matter by single points, and made 5 climbing-image elastic bands, from bent starts. No saddle's vibrations were calculated. The search allows one vacancy, within 5.2 Å of the guest, and at most one host atom on a wrong site, so it leaves out clusters of vacancies. This is diffusion through the perfect lattice, while in a real film grain boundaries are often much faster.", "definitions": "The migration barrier is the highest saddle of the lowest path found on which the guest can travel without end, over the defect's lowest form. The pair has to travel as a whole, so the vacancy must also get round the guest, or leave it and come back. A binding energy is positive where the two attract. The activation energies are the highest saddle over the lone guest on its site, with and without the cost of making the vacancy, and hold at low temperature while few guests are paired. But where a vacancy costs less than the binding energy, most guests on these sites are paired in equilibrium, so the one with equilibrium vacancies counts from the pair, and equals the migration barrier. Clusters aren't allowed for. A guest that prefers another sort of site has to pay that difference too. A removed host atom goes to a reservoir at either of two limits. Each is where the host meets that pure element (body-centred cubic Nb; face-centred cubic Al) or, if that comes first, where the other element's vacancies cost nothing. Each method has its own limits, which are named as in r²SCAN. These are outer bounds, which ignore antisites, the host's other compounds and any that the guest would form. A relaxation volume is by how much the defect would swell the crystal at a fixed shape (which the bulk modulus also assumes), and directions are on the conventional cell's three axes.", "known_errors": "Against measurements, the main method's activation energies with equilibrium vacancies, taken at a pure element's chemical potential or midway between the two and not at these records' narrower limits, were 51% off on average (2.25 eV, and at worst 101% too high, for Mo in MoSi₂) for 10 cases in TiC, ZrC, NbC, NiAl, MoSi₂, TiSi₂, CoSi₂ and TiN, and 9 were too high. That misses our mark for the values. The other functionals erred alike. The cell's size and the search's limits explain a part. The rest, which wasn't tested, is probably that real samples are off stoichiometry, and diffuse by clusters of defects or along boundaries. So diffusion in a real film may be many decades faster. The barrier wasn't checked apart from the other terms. In tests, a final mesh 1.6 times as dense moved 9 barriers by 0.01 eV on average (0.4% of their size, and 0.03 eV at most), and 21 vacancies' formation energies by 0.03 eV on average (1.4% of their size, and 0.13 eV at most). Cells of twice the size moved 14 barriers by 0.09 eV on average (3.0% of their size, and 0.39 eV at most), and 12 vacancies' formation energies by 0.07 eV on average (2.3% of their size, and 0.29 eV at most). VASP in our DFT code's place moved 7 barriers by 0.01 eV on average (0.3% of their size, and 0.02 eV at most), and 4 vacancies' formation energies by 0.01 eV on average (0.3% of their size, and 0.02 eV at most). The search can miss a lower path or form. Of 53 routes that a test searched again, twice as hard and with other potentials, 4 ended with a saddle or a resting form over 0.1 eV lower, and 2 with one that much higher, by up to 23% of the barrier. Binding energies are less sure in proportion. The denser mesh moved 7 of them by 0.03 eV on average (9% of their size, and 0.06 eV at most), and the larger cells moved 10 by 0.04 eV (10%, and 0.14 eV at most).", "host": {"name": "NbAl₃", "structure": "TiAl₃ type", "space_group": "I4/mmm (139)", "r²SCAN lattice constants, Å": [3.835, 3.835, 8.579], "r²SCAN bulk modulus, GPa": 136, "supercell": "108 sites, at least 11.5 Å from their images", "formation energy, eV per atom": {"r²SCAN": -0.48, "PBEsol": -0.42, "RPBE": -0.42, "optB86b-vdW": -0.42}, "r²SCAN mean Bader charges, e": {"Nb": -0.58, "Al": 0.19}, "r²SCAN chemical potentials, in eV from the pure elements'": {"Nb-rich": {"Nb": 0.0, "Al": -0.64}, "Al-rich": {"Nb": -1.93, "Al": 0.0}}}, "values": {"migration barrier, eV": {"r²SCAN": 1.55, "PBEsol": 1.4, "RPBE": 1.33, "optB86b-vdW": 1.33}, "vacancy's formation energy, eV": {"against pure Al": {"r²SCAN": 2.42, "PBEsol": 2.29, "RPBE": 2.06, "optB86b-vdW": 2.18}, "Nb-rich": {"r²SCAN": 1.78, "PBEsol": 1.73, "RPBE": 1.5, "optB86b-vdW": 1.62}, "Al-rich": {"r²SCAN": 2.42, "PBEsol": 2.29, "RPBE": 2.06, "optB86b-vdW": 2.18}}, "activation energy with equilibrium vacancies, eV": {"Nb-rich": {"r²SCAN": 3.3, "PBEsol": 3.07, "RPBE": 2.78, "optB86b-vdW": 2.91}, "Al-rich": {"r²SCAN": 3.94, "PBEsol": 3.64, "RPBE": 3.34, "optB86b-vdW": 3.47}}, "binding energy of the lowest pair, eV": {"r²SCAN": 0.03, "PBEsol": 0.05, "RPBE": 0.05, "optB86b-vdW": 0.04}, "activation energy at a fixed concentration of vacancies, eV": {"r²SCAN": 1.52, "PBEsol": 1.34, "RPBE": 1.29, "optB86b-vdW": 1.29}, "the path's highest hop that moves the guest": {"in which": "an atom of Al moves 2.44 Å and the guest moves 1.37 Å", "its top over the lowest pair, eV": {"r²SCAN": 1.55, "PBEsol": 1.4, "RPBE": 1.33, "optB86b-vdW": 1.33}}, "directions": "That barrier is for travel within the (0 0 1) plane or any equivalent. A vacancy that goes further than 5.2 Å from the guest wasn't tried, and might open more directions at that barrier.", "migration barrier in all three dimensions (an upper bound), eV": {"r²SCAN": 2.17, "PBEsol": 2.04, "RPBE": 1.93, "optB86b-vdW": 1.92}, "agreement": "r²SCAN, PBEsol, RPBE and optB86b-vdW put the migration barrier from 1.33 to 1.55 eV, a spread of 14% of r²SCAN's value."}, "rates": {"about": "Each is log₁₀ of a rate in s⁻¹, as ν exp(−E/kT) with that functional's energy. ν is 5.6 THz, the frequency in a sine-shaped well of the limiting hop's r²SCAN height, length and mass. That leaves out the entropy and the number of equivalent hops, which can add two or more decades, and an error of 0.1 eV is 0.75 decades at 400 °C.", "one pair's passages over the highest saddle": {"100 °C": {"r²SCAN": -8.1, "PBEsol": -6.1, "RPBE": -5.2, "optB86b-vdW": -5.2}, "400 °C": {"r²SCAN": 1.2, "PBEsol": 2.3, "RPBE": 2.8, "optB86b-vdW": 2.8}, "800 °C": {"r²SCAN": 5.5, "PBEsol": 6.2, "RPBE": 6.5, "optB86b-vdW": 6.5}}}, "the lowest form, in r²SCAN": {"form": "The guest is on a site of Al, 0.03 Å from its centre. Empty site: Al (5.0 Å from the guest).", "guest's nearest atoms' distances, Å": {"Nb": [2.85, 2.86, 2.86, 2.87], "Al": [2.92, 2.92, 2.94, 2.94, 2.95, 2.95, 2.95, 2.95]}, "guest's Bader charge, e": 1.07, "guest's Bader volume, Å³": 11.6, "guest's moment, μB": 0.0, "relaxation volume, Å³": 11.1, "atoms around the guest (x y z from it, Å)": "Nb 2.02 -2.01 0.01; Nb -2.04 -2.00 0.03; Nb 2.01 2.04 0.03; Nb -2.03 2.03 0.03; Al -1.98 0.01 -2.15; Al -0.01 1.98 -2.15; Al -0.01 -1.96 2.19; Al 1.96 0.01 2.19; Al 1.96 -0.02 -2.21; Al 0.03 -1.96 -2.21; Al -1.98 0.01 2.19; Al -0.01 1.98 2.19"}, "the highest saddle, in r²SCAN": {"on a hop in which": "an atom of Al moves 2.44 Å and the guest moves 1.37 Å", "guest's nearest atoms' distances, Å": {"Al": [2.79, 2.85, 2.86, 2.91, 2.93, 2.97, 2.99, 3.02, 3.47], "Nb": [2.89, 2.97, 3.01, 3.08]}, "guest's moment, μB": 0.0, "relaxation volume, Å³": 14.0, "atoms around the guest (x y z from it, Å)": "Al -1.82 2.11 -0.02; Al 1.99 -2.04 -0.01; Al -1.18 -2.61 0.05; Nb -1.77 0.11 -2.28; Al -1.73 0.07 2.34; Al 2.13 2.01 -0.01; Al 0.19 -1.90 -2.27; Nb 0.21 -1.89 2.29; Al 0.19 2.01 -2.21; Nb 0.19 2.04 2.21; Al 2.10 0.07 2.16; Nb 2.14 0.07 -2.22; Al -3.47 -0.01 0.00"}, "path": {"about": "Energies here are r²SCAN's with the quicker settings, over form A, which is the lowest with the final ones. These hops can be repeated without end, and each round advances the guest by 1.92 Å along [0 1 0] on average.", "forms": {"A": {"energy, eV": 0.0, "form": "The guest is on a site of Al, 0.03 Å from its centre. Empty site: Al (5.0 Å from the guest)."}, "B": {"energy, eV": -0.02, "form": "The guest lies off the sites, 1.36 Å from the nearest. Empty sites: Al (1.4 Å from the guest), Al (1.4 Å from the guest)."}, "C": {"energy, eV": 1.39, "form": "The guest is on a site of Al, 0.03 Å from its centre. Empty site: Al (3.9 Å from the guest)."}}, "hops": [{"from": "B", "to": "C", "in which": "an atom of Al moves 2.44 Å and the guest moves 1.37 Å", "top, eV": 1.53}, {"from": "C", "to": "B", "in which": "an atom of Al moves 2.44 Å and the guest moves 1.37 Å", "top, eV": 1.53}]}, "run_times": ["r²SCAN relaxation of the perfect supercell, in our DFT code (108 atoms): 38 s on 16 vCPUs (AMD EPYC).", "r²SCAN single points at the full cutoff, on the fine mesh with a search for lower electronic states, and on the coarse mesh, in our DFT code, 7 runs (107 to 108 atoms): 26 to 53 s each on one H100.", "single points in PBEsol, RPBE, optB86b-vdW, in our DFT code, 4 runs (107 to 108 atoms): 9 to 38 s each on one H100.", "relaxations of a reference crystal or molecule in each functional, in our DFT code, 8 runs (1 to 4 atoms): 5 to 50 s each on 8 vCPUs (AMD EPYC, Intel Xeon, Intel Xeon 6975P-C).", "a search for forms and paths with the learned potential PET-OMat-S 1.0, which only proposes structures (107 atoms): 237 s on 8 vCPUs (Intel Xeon).", "a stretch of the search for the lowest path, which is many r²SCAN relaxations and elastic bands, in our DFT code (107 atoms): 84 s on one H100.", "a search for single sites' forms with the learned potential PET-OMat-S 1.0, which only proposes structures, 2 runs (107 to 108 atoms): 63 to 276 s each on 4 vCPUs (AMD EPYC).", "r²SCAN relaxations of one site, in our DFT code, 2 runs (107 to 108 atoms): 71 to 128 s each on 8 vCPUs (AMD EPYC, AMD EPYC 9755)."]}